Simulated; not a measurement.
{"formula": "CoPt", "space_group": "R-3m", "property": "plasma frequency and Fermi velocity", "method": {"name": "r²SCAN", "program": "The DFT code and BoltzTraP2 26.3.1", "known_error": "In our tests on 28 metals, its plasma frequencies missed the measured ones by 13% in the median and were mostly too high, most of all in the magnets Fe and FeSn, at 1.7 and 2.6 times the measured."}, "notes": ["BoltzTraP2 interpolated the bands from 728 irreducible k-points. The sums over the Fermi surface are at 300 K, without spin–orbit coupling. The plasma frequency is Drude's, unscreened. All electrons are taken to have one mean free path λ, which isn't calculated. Correlations that make electrons heavier are left out.", "These are the figures of the magnetic order that is given, and can change much with that order.", "The remaining notes are on the crystal's structure and ground state.", "r²SCAN puts the magnetic metals Cr, Fe and Co too low in energy beside many of their compounds, so one that has been made can seem unstable, most of all where that element is among its competing phases.", "r²SCAN can give a metal moments that are too large, or that the real one lacks, and can choose the wrong order."], "caution": "The crystal's structure or ground state is in some doubt; see the notes after the results.", "values": {"plasma_frequency_eV": 6.92, "rms_fermi_velocity_1e5_m_per_s": 5.31, "resistivity_times_mean_free_path_1e-16_ohm_m2": 6.54, "lowest_plasma_frequency_eV": 5.45, "highest_plasma_frequency_eV": 7.55, "resistivity_times_mean_free_path_along_best_axis_1e-16_ohm_m2": 5.43, "resistivity_times_mean_free_path_along_worst_axis_1e-16_ohm_m2": 11.1, "spin_polarisation_of_current_percent": 26}, "structure": {"cell": {"a": 2.686, "c": 12.856}, "sites": [["Co", "3a", 0, 0, 0], ["Pt", "3b", 0, 0, 0.5]], "relaxed_in": "r²SCAN", "starting_structure": "a calculated one from the Materials Project"}, "ground_state": {"method": "r²SCAN", "program": "dft", "energy_above_hull_meV_per_atom": 87, "magnetic_order": "ferromagnetic"}, "notes_on_the_results": {"notes": ["The plasma frequency is 7.55 eV in the ab plane and 5.45 along c, with a root mean square of 6.92.", "The resistivity times λ is 5.43 × 10⁻¹⁶ Ω m² in the ab plane and 11.1 along c, with a harmonic mean of 6.54.", "The mean plasma frequency is 5.49 eV for the majority spin and 4.21 eV for the minority spin, which add in squares. In these sums the two spins have 0.17 and 0.70 states per eV and atom, with root-mean-square velocities of 9.59 and 3.60 × 10⁵ m/s. With one relaxation time, the current's spin polarisation is 26%, in favour of the majority spin.", "The remaining notes are on the crystal's structure and ground state.", "Another structure of this formula, a measured one (COD 1525472) in space group P4/mmm, lies 85 meV per atom below the crystal."]}, "run_times": {"this_property": ["r²SCAN single point with band energies, 3 runs (2 atoms, 8,788 k-points, spin-polarised): from 34 s (bands at 290 k-points) to 65 s (bands at 728 k-points) on 4 vCPUs (Intel Xeon), summing to 2.6 min.", "BoltzTraP2, band interpolation and Boltzmann transport, 2 runs (2 atoms, 9 bands): 15 s (290 irreducible k-points) and 21 s (728 irreducible k-points) on 4 vCPUs (AMD EPYC).", "Together these used 13 vCPU-minutes."]}}